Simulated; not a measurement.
{"formula": "VN", "space_group": "Fm-3m", "property": "a first look at the mean thermal expansion and, from orthorhombic up, each axis's", "method": {"name": "quasi-harmonic phonons in a learned potential, starting from the crystal as relaxed in r²SCAN", "program": "the learned potential PET-OMat", "settings": {"potential": "PET-OMat"}, "in_general": "The potential, not DFT, relaxes the crystal, whose phonons are calculated with it pulled and pushed. Grüneisen's relation gives the expansion, at the volume of 0 K. A potential's phonons can change erratically with strain. Which axis expands most is often wrong. The potential gives the forces and stresses. Our own scripts relax the crystal and take its compliance and force constants by finite differences, phonopy interpolates those, and the scripts sum over the modes."}, "caution": "Some of these results are doubtful; see the notes after them.", "structure": {"cell": {"a": 4.148}, "sites": [["V", "4a", 0, 0, 0], ["N", "4b", 0.5, 0.5, 0.5]], "relaxed_in": "r²SCAN", "starting_structure": "a measured one from the Crystallography Open Database"}, "values": {"mean_linear_thermal_expansion_at_300_K_by_a_learned_potential_in_10⁻⁶/K": null, "mean_linear_thermal_expansion_from_300_to_1000_K_by_a_learned_potential_in_10⁻⁶/K": null, "mean_Grüneisen_parameter_at_300_K_by_a_learned_potential": null, "thermal_pressure_coefficient_at_300_K_by_a_learned_potential_in_MPa/K": null, "Reuss_bulk_modulus_at_300_K_by_a_learned_potential_in_GPa": null, "heat_capacity_at_constant_pressure_at_300_K_by_a_learned_potential_in_J/(K·mol_of_atoms)": null, "thermal_expansion_along_a_at_300_K_by_a_learned_potential_in_10⁻⁶/K": null, "thermal_expansion_along_b_at_300_K_by_a_learned_potential_in_10⁻⁶/K": null, "thermal_expansion_along_c_at_300_K_by_a_learned_potential_in_10⁻⁶/K": null}, "notes_on_the_results": {"notes": ["Thermal expansion, quasi-harmonic to first order, in the learned potential PET-OMat, which learned PBE: not settled, since on a structure that the potential relaxed and DFT didn't, the crystal's phonons, averaged over its pulls and pushes, have an imaginary mode of 205i cm⁻¹ at q = (0.98, 0.02, 0.02), which has 90% of its kinetic energy on V. It may be unstable, or turn so under a slight strain, but a potential can also invent such a mode. Here q is in the reciprocal axes of the conventional cell."]}, "run_times": {"this_calculation": ["The learned potential PET-OMat, relaxation (2 atoms): 10 s on 4 vCPUs (AMD EPYC).", "The learned potential PET-OMat, relaxation, and quasi-harmonic phonons in supercells (2-atom unit cell): 22 s on 4 vCPUs (AMD EPYC).", "Together these used 2.1 vCPU-minutes."]}}